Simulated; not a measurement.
{"formula": "Re4Si7", "space_group": "Cm", "property": "spin–orbit splittings at the band edges", "method": {"name": "r²SCAN with spin–orbit coupling", "program": "dft", "known_error": "In our tests on 11 semiconductors with no atom heavier than tellurium, r²SCAN's split-off energies were typically 5% under the measured ones (in Carrier and Wei, arXiv:cond-mat/0403409), while its gaps are usually too narrow, and its spin splittings have had only one test against measurement (Sakano et al., arXiv:1205.3005)."}, "notes": ["The bands, and so the gap, were made self-consistent with spin–orbit coupling, with no atom moved.", "Coordinates of k are in the reciprocal axes of the conventional cell.", "The remaining notes are on the crystal's structure and ground state.", "The ground state's two gaps alone don't show whether spin–orbit coupling has inverted the bands.", "In an intermetallic compound, boride, carbide or silicide of a transition metal, the gap in r²SCAN can be too wide as well as too narrow."], "caution": "Some of these results are doubtful; see the notes after them.", "structure": {"cell": {"a": 23.246, "b": 3.122, "c": 8.311, "beta": 92.63}, "sites": [["Re", "2a", 0, 0, 0], ["Re", "2a", 0.1178, 0, 0.8586], ["Re", "2a", 0.2455, 0, 0.7341], ["Re", "2a", 0.369, 0, 0.6117], ["Re", "2a", 0.4954, 0, 0.4799], ["Re", "2a", 0.6193, 0, 0.3753], ["Re", "2a", 0.7488, 0, 0.2482], ["Re", "2a", 0.8689, 0, 0.1177], ["Si", "2a", 0.0376, 0, 0.286], ["Si", "2a", 0.0771, 0, 0.5733], ["Si", "2a", 0.2002, 0, 0.4341], ["Si", "2a", 0.2813, 0, 0.0326], ["Si", "2a", 0.3298, 0, 0.3183], ["Si", "2a", 0.4506, 0, 0.185], ["Si", "2a", 0.5276, 0, 0.7794], ["Si", "2a", 0.5799, 0, 0.0792], ["Si", "2a", 0.6628, 0, 0.6644], ["Si", "2a", 0.6797, 0, 0.0223], ["Si", "2a", 0.7854, 0, 0.5359], ["Si", "2a", 0.8247, 0, 0.8312], ["Si", "2a", 0.9148, 0, 0.4157], ["Si", "2a", 0.9248, 0, 0.7935]], "relaxed_in": "r²SCAN", "starting_structure": "a calculated one from the Materials Project"}, "values": {"r²SCAN_gap_without_the_coupling_eV": 0.15, "r²SCAN_gap_with_the_coupling_eV": 0.08, "valence_top_at": "near k = (0.92, 0, −0.08)", "conduction_bottom_at": "near k = (1, 0.17, 0)", "valence_spin_splitting_meV": 26, "valence_spin_splitting_coefficient_α_eV_Å": 0.5, "conduction_spin_splitting_meV": 51}, "measured": ["Measured on ReSi1.75 (alloy, triclinic, P1): band gap 0.12 eV (298 K, indirect, optical measurements)."], "ground_state": {"method": "r²SCAN", "program": "dft", "energy_above_hull_meV_per_atom": 71, "magnetic_order": "none"}, "notes_on_the_results": {"notes": ["In so narrow a gap the coupling may have inverted the bands, which this calculation doesn't check.", "r²SCAN's gap with the coupling, 0.08 eV, is well under HSE06's with spin–orbit coupling, 0.41, which can make the spin splittings many times too large.", "Without the coupling, neither edge is a threefold level that lies clear of the other bands, so no split-off energy is given.", "Spins at the valence edge: the band's two branches lie 26 meV apart. The edge lies 0.068 Å⁻¹ from the zone-boundary point k = (1, 0, 0), where time reversal makes them meet, and 8.2 meV higher than the band there. Near that point they part by 2αk, with a linear coefficient α of 0.50 eV Å roughly across [1 0 2] and next to nothing along it. The edge's offset is partly in a direction with less splitting, and parts the levels only as 0.032 Å⁻¹ would at the largest α. The spins mix Rashba's pattern with Dresselhaus's. Their component along any one axis makes up at most 53% of their squared length, with each direction of k weighted by its splitting squared. Rashba's pattern makes up 36% of the spins' squared length, with the same weights.", "Spins at the conduction edge: the band's two branches lie 51 meV apart, with their spins roughly along [1 0 −2]. The edge is a valley away from the k-points at which time reversal makes them meet, so it has no linear coefficient. Of such points the band comes nearest to the edge at Γ, 245 meV higher, near which its branches part by 2αk, with α of 0.19 eV Å roughly along [0 0 1], 0.08 along [0 1 0], and next to nothing at right angles to both.", "The remaining notes are on the crystal's structure and ground state.", "The crystal lies 71 meV per atom above another structure of this formula, one from the Materials Project in space group Cm too but with its atoms arranged differently."]}, "run_times": {"this_property": ["r²SCAN+SOC single point with band energies (22 atoms, 60 k-points, with a search for the band edges over many further k-points): 75 s on 16 vCPUs (AMD EPYC)."]}}